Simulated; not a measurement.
{"film": "amorphous CaMgSi₂O₆", "gas": "NH₃", "bond": "Mg–O", "reaction": "Mg–O + NH₃ → Mg–NH₂ + H–O", "method": "Plane-wave PAW DFT in VASP 6.6.1, at Γ, in fixed periodic cells with one molecule and no spin. The learned potential PET-MAD, with D3(BJ), proposed paths from each bond's roomiest sides, chose the bonds that DFT repeats, and chose the optimiser's steps. r²SCAN+rVV10 converged every minimum and saddle on its own forces at 400 eV, and relaxed down both sides of each saddle. Vibrations, and the energies that an outcome or a doubt quotes, are also at those settings. The other energies are single points at those structures, at 600 eV and with harder PAW datasets for most non-metals, in r²SCAN+rVV10, r²SCAN, rev-vdW-DF2 and PBE0-D3(BJ), of which the last three may prefer other structures. The top and the products were also tried as a triplet and with opposed spins, in r²SCAN+rVV10.", "cells": "The film is modelled by 6 periodic cells, with no surface, which were chosen from 8 for a low energy, a wide gap and few dangling bonds. First the learned potential PET-MAD-S 1.6 quenched them from the melt at a median of about 70 K/ps, with springs to keep hot anions from pairing. r²SCAN, in an earlier build of our DFT code, then aged each by keeping whichever of over 100 local disturbances lowered it, and r²SCAN+rVV10 relaxed it to zero stress. This record uses 3 of them, with their atoms relaxed again in VASP.", "atoms_in_a_cell": {"Ca": 11, "Mg": 11, "O": 66, "Si": 22}, "check_against_measurements": "These reactions missed our check against the literature, which is thin, and covers only H₂O and H₂ at Si–O, Ge–O, Si–Si and Si–N. With zero-point energies, r²SCAN+rVV10's lowest energies of reaction were 0.5 to 1.6 eV under four measured enthalpies, in silica, a sodium silicate and amorphous silicon, with one sign right. That mean error of 1.1 eV, or 530% of their size, misses both our first mark of 35% and the looser 0.3 eV that replaced it. Looking afterwards, we found each measured value between our lowest and typical ones, so these quickly made cells' most strained bonds are probably weaker than those that such measurements see. Only two of three measured orders were right, as H₂ came out harder to free from silicon than from its nitride. Two barriers met their mark of 25% on average, which says little: H₂'s release from silicon was 36% too high, and SiO₂'s typical barrier for H₂O matched a value that a model only extrapolates from the growth of cracks.", "known_errors": "In 14 such reactions of small molecules, all four functionals put the top too low against CCSD(T), by 0.16 to 0.23 eV on average (12 to 18%). So their agreement doesn't bound the error, and a rate may be 10³ to 10⁴ times too high at 25 °C, though tunnelling would raise the true one. Their energies of reaction were 0.03 to 0.05 eV off (4 to 8%). At 26 bonds in films, none of them a sulphide or selenide, our second DFT code agreed in r²SCAN+rVV10 to about 0.01 eV (1 to 2%). So did a 2×2×2 mesh, but for In₂O₃ and silicon's Si–Si, where it was 0.05 to 0.08 eV higher (3 to 13%). The search can miss the molecule's lowest pose near a bond, which leaves a barrier too low. The rest is by the learned potential. In a cell twice as wide, tops moved by 0.05 eV on average (3%) and products by 0.08 eV (13%), mostly down. The choice of random bonds leaves a typical value unsure by about 0.2 eV (11% of a top, and 27% of an energy of reaction), and a lowest value depends on these cells' few most strained bonds. The search is less sure in a film with a metal. In three of six such cases, twice the effort found a top or products 0.3 to 0.4 eV lower (about half the lowest values' mean size). It moved medians by up to 0.4 eV (45% of their mean size) for H₂O, and by up to 1.9 eV (160%) for HBr in Al₂O₃, so a large molecule's typical values in a dense film mean little.", "definitions": "The molecule H–Y splits across one of the film's bonds M–X, to give M–Y and X–H. Here M is Mg, X is O, and Y is the molecule's N. At a metal, Y usually ends among several cations, of which M is only one and needn't be the nearest, so a film's different bonds can give much the same products. Energies over the free gas include the strain of making room in a cell of fixed volume, which a surface would spare, and which can outweigh the bonds' own energies in a dense film or for a large molecule. The molecule reacts alone, inside the film. A second molecule, a surface, a charge or a radical can lower the barrier greatly. Other reactions, as where H goes to an atom that isn't bonded to M, weren't searched, and may be easier or end lower. These products too may lie lower once they have moved further apart. The top is the path's highest saddle, and the barrier counts from the lowest minimum found before it, which is usually the intact molecule near the bond or bound to M. Its way through the film to that minimum isn't included, and may be the slower step. The potential also proposed other forms of the molecule and of the products near the path's two ends, and the ways between those and the path weren't followed. The energy of reaction is that of the products' lowest form found. Where the film relaxed lower once the gas was taken away, energies count from that. Rates are for one bond, by harmonic transition-state theory, with no tunnelling or back reaction. Only the molecule, M, X and X's own H vibrate, none more softly than 60 cm⁻¹. A prefactor goes with the barrier as given, and so holds the zero-point term. The rate at 1 bar is the rate once there times the chance that a molecule is there, in equilibrium with an ideal gas, and free energies have each gas at 1 bar. The film needn't last at these temperatures.", "search": "The cells have 151 such bonds. The potential searched 24 at random, and 24 more whose tops or products were their cell's lowest in a quicker look at the rest. At the random ones it found a saddle at 15, products that didn't last at 3, other bonds reacting too or instead at 3 and no path at 3. Those counts aren't DFT's.", "summary_eV": {"the lowest energy of reaction": {"r²SCAN+rVV10": 0.18, "r²SCAN": 0.47, "rev-vdW-DF2": 0.38, "PBE0-D3(BJ)": 0.17, "note": "M and X stay bonded."}, "a typical top over the free gas": {"r²SCAN+rVV10": 1.7, "r²SCAN": 1.99, "rev-vdW-DF2": 1.88, "PBE0-D3(BJ)": 1.72, "note": "It's over 3 bonds. The potential found a path of this reaction's own at only 15 of 24 random bonds. M and X stay bonded at 1 of them. A doubt at one of them: With the final settings the products lie 0.01 eV under the top, so they would hardly last, and this top doesn't count as the lowest."}, "a typical barrier": {"note": "None is given at a metal, where it would mostly measure dragging a bound molecule from another cation to a crowded bond."}, "a typical energy of reaction": {"r²SCAN+rVV10": 1.57, "r²SCAN": 1.86, "rev-vdW-DF2": 1.77, "PBE0-D3(BJ)": 1.58, "note": "It's over 3 bonds. The potential found a path of this reaction's own at only 15 of 24 random bonds. M and X stay bonded at 1 of them. A doubt at one of them: With the final settings the products lie 0.01 eV under the top, so they would hardly last, and this top doesn't count as the lowest."}}, "methods_agree_on": {"the sign of the lowest energy of reaction": true, "the sign of a typical energy of reaction": true, "the order of the bonds' tops": true, "the order of their energies of reaction": true}, "bonds": [{"cell": 1, "atoms_M_and_X": [12, 86], "chosen_for": "being typical", "outcome": "The path has one saddle. The molecule rests on another atom than M, and the barrier includes its move from there, where it may split more easily.", "over_the_free_gas_and_the_bare_film_eV": {"before the top": {"r²SCAN+rVV10": -0.34, "r²SCAN": -0.06, "rev-vdW-DF2": -0.04, "PBE0-D3(BJ)": -0.39}, "top": {"r²SCAN+rVV10": 1.58, "r²SCAN": 1.87, "rev-vdW-DF2": 1.78, "PBE0-D3(BJ)": 1.65}, "products": {"r²SCAN+rVV10": 1.49, "r²SCAN": 1.78, "rev-vdW-DF2": 1.7, "PBE0-D3(BJ)": 1.54}}, "barrier_eV": {"r²SCAN+rVV10": 1.92, "r²SCAN": 1.94, "rev-vdW-DF2": 1.82, "PBE0-D3(BJ)": 2.04}, "r²SCAN+rVV10": {"zero-point_energies_to_add_eV": {"before the top": 0.12, "top": 0.0, "products": 0.1}, "top's_imaginary_wavenumber_with_the_rest_of_the_film_held_per_cm": 515, "bare_film": {"M's_neighbours_Å": "O 1.94, O 2.00, O 2.10, O 2.19, O 2.33, O 2.59", "X's_neighbours_Å": "Si 1.63, Mg 2.08, Mg 2.19, Ca 2.78", "angles_at_X_from_M_degrees": [93, 113, 138], "distances_Å": {"M–X": 2.19}, "Bader_charges": {"M": 1.7, "X": -1.63}, "gap_at_Γ_eV": {"r²SCAN+rVV10": 4.73, "PBE0-D3(BJ)": 6.69}}, "before the top": {"distances_Å": {"M–X": 2.11, "M–Y": 3.13, "Y–H": 1.02, "X–H": 4.19}, "Bader_charges": {"M": 1.7, "X": -1.63, "Y": -1.28, "H": 0.41}, "Y's_neighbours_Å": "H 1.01, H 1.02, H 1.02, Ca 2.39", "other_bonds_changed": {"made": {"Ca–N(Y)": 1}, "parted": {"Ca–O(X)": 1, "Ca–O": 1, "Mg(M)–O": 1}}, "gap_at_Γ_eV": {"r²SCAN+rVV10": 4.7, "PBE0-D3(BJ)": 6.65}}, "top": {"distances_Å": {"M–X": 2.98, "M–Y": 2.16, "Y–H": 1.37, "X–H": 1.15}, "Bader_charges": {"M": 1.69, "X": -1.54, "Y": -1.54, "H": 0.59}, "other_bonds_changed": {"made": {"Ca–O": 4, "Mg–N(Y)": 1, "Mg–O": 1}, "parted": {"Ca–O": 3, "Mg(M)–O": 1, "Mg–O": 1}}, "gap_at_Γ_eV": {"r²SCAN+rVV10": 4.47, "PBE0-D3(BJ)": 6.39}}, "products": {"distances_Å": {"M–X": 3.12, "M–Y": 2.04, "Y–H": 1.82, "X–H": 1.0}, "Bader_charges": {"M": 1.68, "X": -1.52, "Y": -1.61, "H": 0.64}, "other_bonds_changed": {"made": {"Ca–O": 4, "Mg–N(Y)": 1, "Mg–O": 1}, "parted": {"Ca–O": 3, "Mg(M)–O": 1, "Mg–O": 1}}, "gap_at_Γ_eV": {"r²SCAN+rVV10": 4.11, "PBE0-D3(BJ)": 6.0}}, "rates": {"25 °C": {"log10_prefactor_per_s": 14.3, "log10_rate_once_there_per_s": -18.1, "log10_rate_at_1_bar_per_s": -21.9, "its_range_over_the_methods": [-26.8, -21.9], "free_energy_of_reaction_eV": 2.05}, "400 °C": {"log10_prefactor_per_s": 13.0, "log10_rate_once_there_per_s": -1.4, "log10_rate_at_1_bar_per_s": -7.4, "its_range_over_the_methods": [-9.5, -7.4], "free_energy_of_reaction_eV": 2.7}, "900 °C": {"log10_prefactor_per_s": 12.5, "log10_rate_once_there_per_s": 4.3, "log10_rate_at_1_bar_per_s": -2.2, "its_range_over_the_methods": [-3.5, -2.2], "free_energy_of_reaction_eV": 3.52}}}}, {"cell": 2, "atoms_M_and_X": [20, 71], "chosen_for": "a low top", "outcome": "The path has one saddle. With the rest of the film held, the reacting atoms have no unstable vibration at the top, so their softest stands in for it, and any rate is rougher.", "over_the_free_gas_and_the_bare_film_eV": {"before the top": {"r²SCAN+rVV10": -0.55, "r²SCAN": -0.23, "rev-vdW-DF2": -0.35, "PBE0-D3(BJ)": -0.46}, "top": {"r²SCAN+rVV10": 0.85, "r²SCAN": 1.15, "rev-vdW-DF2": 1.14, "PBE0-D3(BJ)": 0.83}, "products": {"r²SCAN+rVV10": 0.23, "r²SCAN": 0.55, "rev-vdW-DF2": 0.43, "PBE0-D3(BJ)": 0.25}}, "barrier_eV": {"r²SCAN+rVV10": 1.41, "r²SCAN": 1.39, "rev-vdW-DF2": 1.48}, "r²SCAN+rVV10": {"zero-point_energies_to_add_eV": {"before the top": 0.14, "top": 0.06, "products": 0.1}, "bare_film": {"M's_neighbours_Å": "O 1.96, O 1.96, O 2.01, O 2.03", "X's_neighbours_Å": "Si 1.62, Mg 2.00, Mg 2.01, Ca 2.99", "angles_at_X_from_M_degrees": [87, 113, 126], "distances_Å": {"M–X": 2.01}, "Bader_charges": {"M": 1.7, "X": -1.62}, "gap_at_Γ_eV": {"r²SCAN+rVV10": 4.63, "PBE0-D3(BJ)": 6.59}}, "before the top": {"distances_Å": {"M–X": 2.06, "M–Y": 2.25, "Y–H": 1.02, "X–H": 3.71}, "Bader_charges": {"M": 1.71, "X": -1.62, "Y": -1.36, "H": 0.42}, "Y's_neighbours_Å": "H 1.02, H 1.02, H 1.02, Mg 2.25, Mg 2.45", "other_bonds_changed": {"made": {"Ca–O": 1, "Mg–N(Y)": 1}}, "gap_at_Γ_eV": {"r²SCAN+rVV10": 4.65, "PBE0-D3(BJ)": 6.6}}, "top": {"distances_Å": {"M–X": 3.15, "M–Y": 2.04, "Y–H": 1.75, "X–H": 0.99}, "Bader_charges": {"M": 1.67, "X": -1.54, "Y": -1.52, "H": 0.66}, "other_bonds_changed": {"made": {"Mg–N(Y)": 1}}, "gap_at_Γ_eV": {"r²SCAN+rVV10": 4.28, "PBE0-D3(BJ)": 6.16}}, "products": {"distances_Å": {"M–X": 2.6, "M–Y": 2.03, "Y–H": 3.19, "X–H": 1.01}, "Bader_charges": {"M": 1.68, "X": -1.54, "Y": -1.51, "H": 0.66}, "Y's_neighbours_Å": "H 1.01, H 1.02, Mg 2.03, Mg 2.05", "other_bonds_changed": {"made": {"Ca–O": 1, "Mg–N(Y)": 1}}, "gap_at_Γ_eV": {"r²SCAN+rVV10": 3.55, "PBE0-D3(BJ)": 5.43}}, "rates": {"25 °C": {"log10_prefactor_per_s": 13.7, "log10_rate_once_there_per_s": -10.0, "log10_rate_at_1_bar_per_s": -10.7, "its_range_over_the_methods": [-15.7, -10.2], "free_energy_of_reaction_eV": 0.79}, "400 °C": {"log10_prefactor_per_s": 13.1, "log10_rate_once_there_per_s": 2.6, "log10_rate_at_1_bar_per_s": -2.2, "its_range_over_the_methods": [-4.5, -2.0], "free_energy_of_reaction_eV": 1.44}, "900 °C": {"log10_prefactor_per_s": 12.9, "log10_rate_once_there_per_s": 6.9, "log10_rate_at_1_bar_per_s": 0.9, "its_range_over_the_methods": [-0.4, 1.0], "free_energy_of_reaction_eV": 2.25}}}}, {"cell": 3, "atoms_M_and_X": [12, 45], "chosen_for": "low products", "outcome": "The path has one saddle. The molecule rests on another atom than M, and the barrier includes its move from there, where it may split more easily. M and X stay bonded in the products.", "over_the_free_gas_and_the_bare_film_eV": {"before the top": {"r²SCAN+rVV10": -0.49, "r²SCAN": -0.2, "rev-vdW-DF2": -0.27, "PBE0-D3(BJ)": -0.51}, "top": {"r²SCAN+rVV10": 1.0, "rev-vdW-DF2": 1.19, "PBE0-D3(BJ)": 1.01}, "products": {"r²SCAN+rVV10": 0.18, "r²SCAN": 0.47, "rev-vdW-DF2": 0.38, "PBE0-D3(BJ)": 0.17}}, "barrier_eV": {"r²SCAN+rVV10": 1.49, "r²SCAN": 1.49, "rev-vdW-DF2": 1.46, "PBE0-D3(BJ)": 1.52}, "r²SCAN+rVV10": {"zero-point_energies_to_add_eV": {"before the top": 0.15, "top": 0.08, "products": 0.1}, "top's_imaginary_wavenumber_with_the_rest_of_the_film_held_per_cm": 423, "bare_film": {"M's_neighbours_Å": "O 1.92, O 1.96, O 1.97, O 1.99", "X's_neighbours_Å": "Si 1.65, Mg 1.97, Mg 2.06", "angles_at_X_from_M_degrees": [112, 125], "distances_Å": {"M–X": 1.97}, "Bader_charges": {"M": 1.68, "X": -1.64}, "gap_at_Γ_eV": {"r²SCAN+rVV10": 4.42, "PBE0-D3(BJ)": 6.39}}, "before the top": {"distances_Å": {"M–X": 1.96, "M–Y": 3.18, "Y–H": 1.02, "X–H": 3.19}, "Bader_charges": {"M": 1.68, "X": -1.64, "Y": -1.38, "H": 0.45}, "other_bonds_changed": {"made": {"Mg–O": 1, "Mg–N(Y)": 1}, "parted": {"Mg–O": 1}}, "gap_at_Γ_eV": {"r²SCAN+rVV10": 4.48, "PBE0-D3(BJ)": 6.44}}, "top": {"distances_Å": {"M–X": 2.13, "M–Y": 2.16, "Y–H": 2.0, "X–H": 0.98}, "Bader_charges": {"M": 1.69, "X": -1.46, "Y": -1.58, "H": 0.59}, "other_bonds_changed": {"made": {"Ca–N(Y)": 1, "Mg–N(Y)": 1, "Mg–O": 1}, "parted": {"Mg–O(X)": 1, "Mg–O": 1}}, "gap_at_Γ_eV": {"r²SCAN+rVV10": 4.53, "PBE0-D3(BJ)": 6.41}}, "products": {"distances_Å": {"M–X": 2.05, "M–Y": 2.11, "Y–H": 3.7, "X–H": 0.98}, "Bader_charges": {"M": 1.69, "X": -1.52, "Y": -1.6, "H": 0.66}, "other_bonds_changed": {"made": {"Ca–N(Y)": 1, "Mg–N(Y)": 1, "Mg–O": 1}, "parted": {"Mg–O(X)": 1, "Mg–O": 1}}, "gap_at_Γ_eV": {"r²SCAN+rVV10": 4.29, "PBE0-D3(BJ)": 6.17}}, "rates": {"25 °C": {"log10_prefactor_per_s": 14.1, "log10_rate_once_there_per_s": -11.0, "log10_rate_at_1_bar_per_s": -13.1, "its_range_over_the_methods": [-18.1, -13.1], "free_energy_of_reaction_eV": 0.74}, "400 °C": {"log10_prefactor_per_s": 13.7, "log10_rate_once_there_per_s": 2.6, "log10_rate_at_1_bar_per_s": -3.2, "its_range_over_the_methods": [-5.4, -3.2], "free_energy_of_reaction_eV": 1.36}, "900 °C": {"log10_prefactor_per_s": 13.6, "log10_rate_once_there_per_s": 7.2, "log10_rate_at_1_bar_per_s": 0.4, "its_range_over_the_methods": [-0.9, 0.4], "free_energy_of_reaction_eV": 2.15}}}}, {"cell": 3, "atoms_M_and_X": [14, 55], "chosen_for": "being typical", "outcome": "The path has one saddle. The barrier counts from another minimum of the molecule's, which lies 0.73 eV under the path's start. The molecule rests on another atom than M, and the barrier includes its move from there, where it may split more easily.", "over_the_free_gas_and_the_bare_film_eV": {"before the top": {"r²SCAN+rVV10": -0.17, "r²SCAN": 0.13, "rev-vdW-DF2": 0.0, "PBE0-D3(BJ)": -0.14}, "top": {"r²SCAN+rVV10": 1.84, "r²SCAN": 2.12, "rev-vdW-DF2": 2.01, "PBE0-D3(BJ)": 1.77}, "products": {"r²SCAN+rVV10": 1.83, "r²SCAN": 2.11, "rev-vdW-DF2": 2.01, "PBE0-D3(BJ)": 1.75}}, "barrier_eV": {"r²SCAN+rVV10": 2.01, "r²SCAN": 1.99, "rev-vdW-DF2": 2.0, "PBE0-D3(BJ)": 1.91}, "r²SCAN+rVV10": {"zero-point_energies_to_add_eV": {"before the top": 0.13, "top": 0.03, "products": 0.08}, "top's_imaginary_wavenumber_with_the_rest_of_the_film_held_per_cm": 62, "bare_film": {"M's_neighbours_Å": "O 1.99, O 1.99, O 2.00, O 2.04, O 2.46", "X's_neighbours_Å": "Si 1.59, Mg 1.99, Ca 2.18", "angles_at_X_from_M_degrees": [101, 114], "distances_Å": {"M–X": 1.99}, "Bader_charges": {"M": 1.69, "X": -1.61}, "gap_at_Γ_eV": {"r²SCAN+rVV10": 4.42, "PBE0-D3(BJ)": 6.39}}, "before the top": {"distances_Å": {"M–X": 2.01, "M–Y": 3.3, "Y–H": 1.02, "X–H": 2.75}, "Bader_charges": {"M": 1.69, "X": -1.61, "Y": -1.25, "H": 0.41}, "Y's_neighbours_Å": "H 1.01, H 1.02, H 1.02, Ca 2.40", "other_bonds_changed": {"made": {"Ca–N(Y)": 1}}, "gap_at_Γ_eV": {"r²SCAN+rVV10": 4.36, "PBE0-D3(BJ)": 6.33}}, "top": {"distances_Å": {"M–X": 2.81, "M–Y": 2.1, "Y–H": 1.54, "X–H": 1.07}, "Bader_charges": {"M": 1.68, "X": -1.51, "Y": -1.54, "H": 0.58}, "other_bonds_changed": {"made": {"Mg–N(Y)": 1, "Mg–O": 1}, "parted": {"Mg–O": 1}}, "gap_at_Γ_eV": {"r²SCAN+rVV10": 4.24, "PBE0-D3(BJ)": 6.12}}, "products": {"distances_Å": {"M–X": 2.89, "M–Y": 2.06, "Y–H": 1.79, "X–H": 1.01}, "Bader_charges": {"M": 1.67, "X": -1.51, "Y": -1.55, "H": 0.62}, "Y's_neighbours_Å": "H 1.02, H 1.02, Mg 2.06, Mg 2.21", "other_bonds_changed": {"made": {"Mg–N(Y)": 1, "Mg–O": 1}, "parted": {"Mg–O": 1}}, "gap_at_Γ_eV": {"r²SCAN+rVV10": 4.09, "PBE0-D3(BJ)": 5.96}}, "atoms_about_M_at_the_top_Å": "Mg(M) 0.00 0.00 0.00; O -1.21 -1.44 0.58; O -1.28 0.99 -1.13; O 0.97 1.68 0.71; N(Y) 1.33 -0.03 -1.62; H(H) 1.82 -0.97 -0.50; H 0.96 0.92 -1.68; O 0.75 -0.20 2.44; Si 0.38 1.36 2.20; O(X) 2.02 -1.96 -0.13; H 2.31 0.18 -1.82; O -1.15 1.93 1.99; Ca 1.98 -2.08 2.13; O 0.78 -2.67 -2.47; Si 2.14 -2.60 -1.64; Mg 0.67 -0.93 -3.58; O 2.27 2.44 -2.46; O 3.34 -1.77 -2.36; O 2.63 -4.16 -1.63", "rates": {"25 °C": {"log10_prefactor_per_s": 14.1, "log10_rate_once_there_per_s": -19.9, "log10_rate_at_1_bar_per_s": -26.7, "its_range_over_the_methods": [-31.4, -25.6], "free_energy_of_reaction_eV": 2.36}, "400 °C": {"log10_prefactor_per_s": 13.1, "log10_rate_once_there_per_s": -1.9, "log10_rate_at_1_bar_per_s": -9.4, "its_range_over_the_methods": [-11.5, -8.9], "free_energy_of_reaction_eV": 2.99}, "900 °C": {"log10_prefactor_per_s": 12.8, "log10_rate_once_there_per_s": 4.2, "log10_rate_at_1_bar_per_s": -3.3, "its_range_over_the_methods": [-4.5, -3.0], "free_energy_of_reaction_eV": 3.77}}}, "doubts": ["Some of these results are doubtful; see the notes after them."], "notes_on_the_results": {"doubts": ["With the final settings the products lie 0.01 eV under the top, so they would hardly last, and this top doesn't count as the lowest."]}}, {"cell": 3, "atoms_M_and_X": [15, 35], "chosen_for": "a low top", "outcome": "The path has one saddle.", "over_the_free_gas_and_the_bare_film_eV": {"before the top": {"r²SCAN+rVV10": -0.48, "r²SCAN": -0.2, "rev-vdW-DF2": -0.24, "PBE0-D3(BJ)": -0.53}, "products": {"r²SCAN+rVV10": 0.4, "r²SCAN": 0.69, "rev-vdW-DF2": 0.64, "PBE0-D3(BJ)": 0.35}}, "r²SCAN+rVV10": {"zero-point_energies_to_add_eV": {"before the top": 0.15, "top": 0.02, "products": 0.05}, "top's_imaginary_wavenumber_with_the_rest_of_the_film_held_per_cm": 98, "bare_film": {"M's_neighbours_Å": "O 1.95, O 2.00, O 2.06, O 2.10, O 2.34", "X's_neighbours_Å": "Si 1.62, Mg 2.10, Ca 2.33, Mg 2.46", "angles_at_X_from_M_degrees": [94, 96, 163], "distances_Å": {"M–X": 2.1}, "Bader_charges": {"M": 1.7, "X": -1.62}, "gap_at_Γ_eV": {"r²SCAN+rVV10": 4.42, "PBE0-D3(BJ)": 6.39}}, "before the top": {"distances_Å": {"M–X": 3.12, "M–Y": 2.11, "Y–H": 1.03, "X–H": 2.29}, "Bader_charges": {"M": 1.68, "X": -1.6, "Y": -1.36, "H": 0.52}, "other_bonds_changed": {"made": {"Mg–O": 1, "Mg(M)–O": 1}, "parted": {"Mg(M)–O": 1}}, "gap_at_Γ_eV": {"r²SCAN+rVV10": 4.36, "PBE0-D3(BJ)": 6.31}}, "top": {"distances_Å": {"M–X": 2.99, "M–Y": 2.09, "Y–H": 1.55, "X–H": 1.09}, "Bader_charges": {"M": 1.68, "X": -1.53, "Y": -1.54, "H": 0.59}, "other_bonds_changed": {"made": {"Mg–O": 1, "Mg(M)–O": 1}, "parted": {"Ca–O": 1, "Mg(M)–O": 1}}, "gap_at_Γ_eV": {"r²SCAN+rVV10": 3.69, "PBE0-D3(BJ)": 5.49}}, "products": {"distances_Å": {"M–X": 2.71, "M–Y": 2.07, "Y–H": 2.45, "X–H": 1.07}, "Bader_charges": {"M": 1.68, "X": -1.56, "Y": -1.46, "H": 0.66}, "Y's_neighbours_Å": "H 1.01, H 1.02, Mg 2.07, Ca 2.38", "other_bonds_changed": {"made": {"Ca–N(Y)": 1, "Mg–O": 1}, "parted": {"Ca–O": 1, "Mg(M)–O": 1}}, "gap_at_Γ_eV": {"r²SCAN+rVV10": 3.78, "PBE0-D3(BJ)": 5.63}}, "rates": {"25 °C": {"log10_prefactor_per_s": 14.8, "its_range_over_the_methods": [-13.9, -8.8], "free_energy_of_reaction_eV": 0.91}, "400 °C": {"log10_prefactor_per_s": 13.7, "its_range_over_the_methods": [-3.7, -1.5], "free_energy_of_reaction_eV": 1.54}, "900 °C": {"log10_prefactor_per_s": 13.3, "its_range_over_the_methods": [-0.1, 1.2], "free_energy_of_reaction_eV": 2.34}}}}, {"cell": 3, "atoms_M_and_X": [19, 72], "chosen_for": "being typical", "outcome": "The path has one saddle. The molecule rests on another atom than M, and the barrier includes its move from there, where it may split more easily. M and X stay bonded in the products.", "over_the_free_gas_and_the_bare_film_eV": {"before the top": {"r²SCAN+rVV10": -0.01, "r²SCAN": 0.28, "rev-vdW-DF2": 0.2, "PBE0-D3(BJ)": 0.02}, "top": {"r²SCAN+rVV10": 1.67, "r²SCAN": 1.98, "rev-vdW-DF2": 1.86, "PBE0-D3(BJ)": 1.73}, "products": {"r²SCAN+rVV10": 1.41, "r²SCAN": 1.71, "rev-vdW-DF2": 1.59, "PBE0-D3(BJ)": 1.46}}, "barrier_eV": {"r²SCAN+rVV10": 1.68, "r²SCAN": 1.7, "rev-vdW-DF2": 1.66, "PBE0-D3(BJ)": 1.71}, "r²SCAN+rVV10": {"zero-point_energies_to_add_eV": {"before the top": 0.13, "top": 0.06, "products": 0.08}, "top's_imaginary_wavenumber_with_the_rest_of_the_film_held_per_cm": 400, "bare_film": {"M's_neighbours_Å": "O 1.94, O 1.94, O 1.96, O 1.97", "X's_neighbours_Å": "Si 1.59, Mg 1.96, Ca 2.36", "angles_at_X_from_M_degrees": [104, 127], "distances_Å": {"M–X": 1.96}, "Bader_charges": {"M": 1.68, "X": -1.61}, "gap_at_Γ_eV": {"r²SCAN+rVV10": 4.42, "PBE0-D3(BJ)": 6.39}}, "before the top": {"distances_Å": {"M–X": 1.98, "M–Y": 3.6, "Y–H": 1.02, "X–H": 2.43}, "Bader_charges": {"M": 1.68, "X": -1.61, "Y": -1.28, "H": 0.37}, "other_bonds_changed": {"made": {"Ca–N(Y)": 1}}, "gap_at_Γ_eV": {"r²SCAN+rVV10": 4.48, "PBE0-D3(BJ)": 6.44}}, "top": {"distances_Å": {"M–X": 2.26, "M–Y": 2.12, "Y–H": 1.84, "X–H": 0.99}, "Bader_charges": {"M": 1.69, "X": -1.48, "Y": -1.56, "H": 0.62}, "other_bonds_changed": {"made": {"Ca–N(Y)": 2, "Ca–O": 1, "Mg–O": 3}, "parted": {"Ca–O(X)": 1, "Ca–O": 2, "Mg–O": 1}}, "gap_at_Γ_eV": {"r²SCAN+rVV10": 4.22, "PBE0-D3(BJ)": 6.1}}, "products": {"distances_Å": {"M–X": 2.11, "M–Y": 2.09, "Y–H": 2.77, "X–H": 1.01}, "Bader_charges": {"M": 1.69, "X": -1.52, "Y": -1.52, "H": 0.67}, "Y's_neighbours_Å": "H 1.01, H 1.02, Mg 2.09, Ca 2.46, Ca 2.59", "other_bonds_changed": {"made": {"Ca–N(Y)": 2, "Ca–O": 1, "Mg–O": 3}, "parted": {"Ca–O(X)": 1, "Ca–O": 2, "Mg–O": 1}}, "gap_at_Γ_eV": {"r²SCAN+rVV10": 3.8, "PBE0-D3(BJ)": 5.68}}, "rates": {"25 °C": {"log10_prefactor_per_s": 13.8, "log10_rate_once_there_per_s": -14.6, "log10_rate_at_1_bar_per_s": -24.4, "its_range_over_the_methods": [-29.5, -24.4], "free_energy_of_reaction_eV": 1.94}, "400 °C": {"log10_prefactor_per_s": 13.3, "log10_rate_once_there_per_s": 0.7, "log10_rate_at_1_bar_per_s": -8.2, "its_range_over_the_methods": [-10.5, -8.2], "free_energy_of_reaction_eV": 2.57}, "900 °C": {"log10_prefactor_per_s": 13.2, "log10_rate_once_there_per_s": 6.0, "log10_rate_at_1_bar_per_s": -2.5, "its_range_over_the_methods": [-3.8, -2.5], "free_energy_of_reaction_eV": 3.35}}}}], "run_times": ["r²SCAN+rVV10 relaxation of the film alone, in VASP, 3 runs (110 atoms): 243 to 399 s each on 16 vCPUs (Intel Xeon).", "a search for the reaction's paths with the learned potential PET-MAD and D3(BJ), 3 runs (114 atoms): 4,028 to 4,965 s each on 8 vCPUs (Intel Xeon).", "r²SCAN+rVV10 search for the saddle and its two sides, in VASP, with the learned potential PET-MAD choosing the steps, 6 runs (114 atoms): 1,396 to 4,102 s each on 16 vCPUs (AMD EPYC, Intel Xeon).", "r²SCAN+rVV10 relaxation of the products, in VASP, with the learned potential PET-MAD choosing the steps, 6 runs (114 atoms): 203 to 577 s each on 16 vCPUs (AMD EPYC, Intel Xeon).", "single points in r²SCAN+rVV10, then rev-vdW-DF2, then r²SCAN, then PBE0-D3(BJ), in VASP, 22 runs (4 to 114 atoms): 165 to 2,735 s each on 16 vCPUs (AMD EPYC, Intel Xeon).", "r²SCAN+rVV10 vibrations of the reacting atoms, by finite differences, in VASP, 24 runs (110 to 114 atoms): 585 to 4,443 s each on 16 vCPUs (AMD EPYC, Intel Xeon).", "r²SCAN+rVV10 single points with no spin, opposed spins and as a triplet, in VASP, 12 runs (114 atoms): 704 to 3,030 s each on 16 vCPUs (AMD EPYC, Intel Xeon).", "r²SCAN+rVV10 relaxation of the film once the gas is taken out, in VASP, with the learned potential PET-MAD choosing the steps, 6 runs (110 atoms): 406 to 798 s each on 16 vCPUs (AMD EPYC, Intel Xeon).", "r²SCAN+rVV10 relaxation and vibrations of the free gas, in VASP (4 atoms): 650 s on 16 vCPUs (Intel Xeon)."]}